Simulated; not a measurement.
{"formula": "CaLa2Bi3", "space_group": "Immm", "property": "optical response and colour of a metal", "method": {"name": "r²SCAN+rVV10", "program": "dft", "known_error": "In our tests on 21 metals, its reflectance near 633 nm missed the measured one by 4 percentage points in the median, but by 19 to 28 in copper, TiN and AuAl₂, and in an earlier test by 38 in VN."}, "notes": ["The spectrum is that of independent particles, without local fields or spin–orbit coupling. The free electrons' damping isn't calculated, but taken as 0.1 eV. The transitions between bands are smeared by 0.1 eV, and their lifetimes, which would smooth peaks and dips, are left out.", "A reflectance is a flat surface's at normal incidence, and the colour is that of its mirror reflection in daylight. They and ε are means over polarisations. The film is free-standing and has that mean ε, and the sunlight is AM1.5G. The sphere is far smaller than the wavelength, and a value for a range is a mean over photon energy. The dip is the lowest clear local minimum from 390 to 750 nm, and its place is only rough.", "r²SCAN+rVV10 misplaces the f levels of La, so the transitions from or to them are unreliable.", "The lowest plasmon is taken as the first energy at which ε₁ rises through zero with an ε₂ under 2, or under 5 if that zero is sharp. The strongest peak of energy loss can lie far higher. Over 8 eV ε₁ often grazes zero, so the plasmon can be many eV wide, and another zero could have counted. Its energy hasn't been tested against measurement."], "caution": "The crystal's structure or ground state is in some doubt; see the notes after the results.", "structure": {"cell": {"a": 4.671, "b": 6.588, "c": 13.934}, "sites": [["Ca", "2a", 0, 0, 0], ["La", "4i", 0, 0, 0.3337], ["Bi", "2d", 0.5, 0, 0.5], ["Bi", "4j", 0.5, 0, 0.1674]], "relaxed_in": "r²SCAN+rVV10", "starting_structure": "a calculated one from the Alexandria database"}, "values": {"unscreened_plasma_energy_of_free_electrons_eV": 2.7, "least_unscreened_plasma_energy_over_polarisations_eV": 2.3, "polarisation_of_plasmon_and_onset": "along b", "lowest_plasmon_eV": 12.32, "interband_onset_eV": null, "reflectance_percent": {"450 nm": 34, "550 nm": 32, "633 nm": 31, "650 nm": 31}, "permittivity_at_633_nm": {"ε1": 5.1, "ε2": 7.5}, "dip_in_reflectance": {"wavelength_nm": 610, "reflectance_percent": 31}, "interband_ε2": {"0.5 eV": 25, "0.75 eV": 19, "1 eV": 12, "1.25 eV": 9.9, "1.5 eV": 8.3, "2 eV": 7.3, "3 eV": 8.9, "5 eV": 11}, "colour_CIELAB": {"L*": 63, "a*": 0, "b*": -3, "C*": 3}, "sunlight_absorbed_by_an_opaque_piece_percent": 62, "daylight_through_a_10_nm_film_percent": 47, "width_of_hyperbolic_range_eV": 0.0, "absorption_of_a_small_sphere_in_water_um2_per_um3": {"400 to 700 nm": 14, "700 to 1350 nm": 10}, "mean_interband_ε2_from_800_to_2500_nm": 14}, "ground_state": {"method": "r²SCAN+rVV10", "program": "dft", "energy_above_hull_meV_per_atom": 82, "magnetic_order": "none"}, "notes_on_the_results": {"notes": ["The free electrons' plasma energy is 2.70 eV (2.8 along a, 2.9 along b and 2.3 along c). The plasmon is given for light polarised along b, where the crystal conducts best. That polarisation's ε₁ first rises through zero at 0.90 eV, but with an ε₂ of 12 that is too damped to count as a plasmon. The lowest zero that is sharp, or has little loss, is the plasmon at 12.32 eV.", "Up to 8 eV, the mean ε₂ of the transitions between bands has local peaks of 25 at 0.6 eV and 11 at 5.0 eV. For light polarised along b, the ε₂ of the transitions between bands is already over 1 at 0.3 eV, the lowest energy that is looked at, so no onset is given. A clear window, in which it stays under 1 just above the plasmon, is looked for only where the plasmon lies under 5 eV.", "At 633 nm, depending on the polarisation, it reflects 29% along a, 32% along b and 31% along c, a contrast of 3 points.", "The absorption of a small sphere of it in water has no strong, clear peak between 0.5 and 5 eV, but rises to 47 μm² per μm³ by 5 eV. The sphere's plasmon needs ε₁ near −3.5 and a small ε₂.", "From 0.91 eV to 1.19 eV, ε₁ is negative for one polarisation and positive for another, and that is the widest of several such stretches. But to count as hyperbolic it has to be larger in size than ε₂ in both, and no such range is 0.05 eV wide. Within that stretch it comes nearest at 1.07 eV, where ε is −1.0 + 12i along a, 2.9 + 11i along b and −3.3 + 12i along c.", "The remaining notes are on the crystal's structure and ground state.", "Spin–orbit coupling takes the ground state's density of states at the Fermi level from 0.73 to 0.44 per eV per atom. So large a change may come from a sharp peak, and is then unreliable."]}, "run_times": {"this_property": ["r²SCAN+rVV10 single point with independent-particle optics (6 atoms, 320 k-points, 160-point k-mesh for the optics, 125 bands, k·p interpolation between the k-points): 64 s on 4 vCPUs (AMD EPYC)."]}}